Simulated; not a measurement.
{"title": "Selective deposition: Hf(NMe₂)₄ [tetrakis(dimethylamido)hafnium] on a layer of the inhibitor Hacac [acetylacetone (enol)] on bare Pt(111)", "layer": {"each_molecule_binds_by": "Hacac → C₅H₇O₂* + ½ H₂", "molecules_in_the_full_cell": 4, "molecules_per_nm2": 2.4, "note": "The layer is taken as given here, whether or not it would form and last at a process's temperature."}, "notation": "A star marks what is bound to the surface, and an inhibitor's group is written as its formula in square brackets.", "series": [{"series": "Selective deposition: Hf(NMe₂)₄ [tetrakis(dimethylamido)hafnium] on a layer of Hacac [acetylacetone (enol)] on each surface", "what_changes": "the surface"}, {"series": "Selective deposition: each precursor on a layer of Hacac [acetylacetone (enol)] on bare Pt(111)", "what_changes": "the precursor"}, {"series": "Selective deposition: Hf(NMe₂)₄ [tetrakis(dimethylamido)hafnium] on a layer of each inhibitor on bare Pt(111)", "what_changes": "the inhibitor"}], "method": {"slab": "The slab was cut from the bulk crystal, with 4 atomic layers. The lowest 2 are held at the bulk's places. Its pattern was then repeated in a wider cell. Learned potentials proposed the layer's packing. For this record DFT relaxed all but the 50 held atoms of the slab's 156 (Pt₁₀₀C₂₀H₂₈O₈), in a periodic cell of 13.88 by 13.88 Å at 120° (1.67 nm²) that is 30 Å high. Those atoms and that height are the full layer's.", "dft": "Plane-wave PAW DFT, with a cutoff of 570 eV (around which the plane waves fade out), a 2×2 mesh of k-points shifted from Γ by 0.5 and 0.5 of a step, Gaussian smearing of 0.2 eV and a dipole correction. Each gas is one molecule in a box, at the same cutoff. Structures were converged on r²SCAN+rVV10's own forces, to 0.05 eV/Å, or at worst 0.1, unless a doubt says otherwise, by our optimiser, in which a learned potential only chooses the next point. Each energy is then a single point with a search for lower electronic states, magnetic ones included. The values in optB88-vdW and rev-vdW-DF2 are such single points on r²SCAN+rVV10's structures, and not those methods' own minima or saddles.", "search": "The structures were proposed by the potential PET-MAD (PET-MAD-S 1.6, learned from r²SCAN without spin), with D3(BJ) added. For binding, the whole precursor was dropped on the layer from up to 30 starts, and the lowest were briefly annealed with the layer. A reaction's own start counts as bound too, unless the potential's way in to it has a hump that would hinder it. A lower start behind such a hump is noted, or listed as a reaction if it binds by over 1.8 eV. Each search's energies count from the lowest, in DFT, of a few forms of the layer alone, among them any lower one that it had itself made. These reactions were searched, unless a note says otherwise: the sort that is fastest on the clean face and up to two others, at the roomiest places that the layer leaves, and the likeliest of a few sorts of attack on the inhibitor. For each, the precursor was lowered into the layer from up to 30 starts, held with its bonds half made, and annealed. The lowest structures were climbed to saddles, or scanned along those bonds. Where the top was low, the precursor was also drawn back out by stages, to look for a higher point on its way in. DFT then converged the best path's top and its products, but didn't follow the path between them. A saddle has a negative curvature in DFT along the reacting bonds, and may have soft unstable motions besides. Where none was reached, the top is a structure that springs held, without the springs' energy, which can lie above or below the true saddle. Where the way in has a top too, the values are for the one whose free energy at 500 K is estimated to be higher, and each rate takes whichever is higher by its own method and temperature. A second learned potential also annealed some of the best structures, and its structure is used where DFT found that clearly lower. A lower pose or path, or another reaction altogether, may exist.", "states": "All of these are r²SCAN+rVV10's, unless a key names another method. An atom's number is its place in the cell, and a bonded neighbour is any atom within about 1.3 times the sum of the covalent radii, which at a saddle can be a mere contact. Energies count from the surface before the step, with any arriving gas far away. The dipole is the whole cell's, and is positive where its positive end is on top. The room above a site is the mean distance to the inhibitors' nearest heavy atom from points 1.5, 3 and 4.5 Å above it, each counted up to 6 Å. Positions are those of the precursor and the atoms that hold it, with the vacuum along +z.", "rates": "Rates are by transition-state theory, from each named method's energies on r²SCAN+rVV10's structures, with a value for each temperature. The spread is the range of the methods' logarithms. rev-vdW-DF2 and optB88-vdW are close kin, so their agreement shows little. Gases are ideal, with their translation, rigid rotation, symmetry number and spin. Estimated vibrations come from a rule of ours, which turns a gas's rigid motions into soft vibrations and is fitted to calculated ones, so their prefactors are only typical ones. On 919 calculated states, most of them outside that fit, it misses the free energy's thermal part by 12% on average (about 13-fold in a rate at 280 °C), and by far more with bulky ligands, so it's shifted to match a like calculated state where there is one. For a bulky precursor that is bonded or reacting on an insulator's layer, that shift instead comes from fits of ours to how tightly its structure is held, made on about 4,000 calculated states. With each face left out in turn, they miss those states' thermal part by 5% on average (about threefold in a rate at 250 °C). They're less sure in the most crowded states, and at a top that is no saddle. On a conductor's layer the same fits are used, and are less sure, since they were made on insulators. They're corrected there by half of their mean miss on the clean face, for that precursor or else for others. Every site is taken to cover 0.2 nm², to match the calculated one, to ignore its neighbours and to trap each molecule that strikes it while it's empty. Desorption follows from that by detailed balance. “At once” marks a constant over kT/h, about 10¹³ s⁻¹, where this theory fails and no spread is given. A reaction's rate is how fast an unreacted site is converted for good, if that were its only reaction. A product can fall back until its by-product leaves, or until a further step uses it up, which is assumed to take a second. Only the time that a site spends unreacted is counted, so a rate can exceed that step's. An H atom that splits off an arriving molecule on a metal is assumed not to return. The rate includes the wait for a molecule, so it can't exceed the collisions, and methods that all reach that limit may still differ on the barrier. Tunnelling, other conformers and a weakly bound molecule's free gliding are left out, so the spread isn't the whole error. These are single steps on an ideal face, and not rates of growth."}, "known_errors": ["This method's transition states missed our check against measurements: r²SCAN+rVV10 put 18 of 19, mostly of small molecules on silicon and metals, lower against the gas than experiments do, and was off by 0.38 eV on average (76% of their mean size, or 3.7 decades in a rate at 250 °C), and rev-vdW-DF2 by 0.30 eV (59%). A second check judged r²SCAN+rVV10's mean errors by pass marks that we fixed beforehand. Its measurements are mostly of small molecules, and its desorptions mostly of weakly bound ones, near 200 K. The 55 free-energy barriers to desorption from metals were 22% off, mostly too high, which passes, but is no better than guessing one value for all (rev-vdW-DF2 was 30% off, mostly too low, and misses). Without Au and Ag r²SCAN+rVV10's error is 32%, which would miss. The 31 on bare oxides and graphite were 18% off, which passes (rev-vdW-DF2 was 29% off, and misses). The 20 prefactors of desorption were 1.5 decades off, mostly too high, which only just passes, but is no better than guessing one value for all. The 16 free-energy barriers to a first reaction on metals were 26% off, mostly too low, which misses (rev-vdW-DF2 was 26% off, mostly too low, and misses). The 14 free-energy barriers to a layer's decomposition on metals were 51% off, mostly too high, which misses, and is no better than guessing one value for all (rev-vdW-DF2 was 50% off, and misses). The worst was four times too high, in a perfect layer that left its fragments no free site, and 3 more layers gave no value. The 10 chances that a precursor reacts at a collision were 4.2 decades off, too high in 8, which misses, and is no better than guessing one value for all (rev-vdW-DF2 was 4.0 decades off, too high in 8, and misses). About half of those references are our estimates from the dose that saturates a face, whereas the calculation is for its best site. The 12 chances that H₂ or CH₄ reacts at a collision with a metal were 1.6 decades off, too high in 12, which passes (rev-vdW-DF2 was 1.0 decades off, too high in 10, and passes). The 43 full layers' densities were 27% off, which misses. On metals the outcome was right for 42 of 43 molecules that react on heating, and 18 of 27 that leave whole, which misses. Another 5 of its slowest cases hadn't ended. No rate was checked for a precursor of Mo, Ru or Hf, on a native oxide, or for any precursor on a layer.", "The layer is one packing in a small periodic cell, on an ideal slab, and a missing molecule repeats in every cell. A real layer has a range of gaps, and boundaries and dirt, and can spread aside to make room. A co-reactant can also change it, as by hydrolysing a silane's remaining ligands. So these numbers don't say whether a real film grows. No barrier in a layer has been checked against a measurement.", "Forty cases on layers were searched again, from another seed and with twice the effort. In r²SCAN+rVV10, 76 bound states moved by 0.06 eV on average (5% of the binding), and three were lower by 0.2 to 0.9 eV. 126 reactions' tops moved by 0.15 eV (13% of their mean distance from the gas's level): 12 were lower by 0.2 to 1.3 eV, and 14 higher by 0.2 to 1.0. So the fastest rate at 250 °C moved over a hundredfold on 17 of 75 faces. Both searches share their potentials and their rules for sites, and can miss the same path.", "Outside the rates, energies are electronic ones, extrapolated to no smearing, with no zero-point, thermal or entropy terms and no spin–orbit coupling. They hold for this slab and coverage, and the slab's size wasn't varied for this case.", "These are calculated steps on ideal slabs, and no forecast of whether or where a film grows, even where the methods agree. A rule that we built on such steps called 22 of 50 published cases of selective deposition rightly (44%), where always saying “no selectivity” gets 25."], "on_the_full_layer": {"the_layer_alone": {"room_above_the_roomiest_site_Å": 2.9, "work_function_eV": 4.16, "dipole_e_Å": 1.54}, "binding": {"value": {"quantity": "adsorption energy of the whole precursor, which is negative where it binds", "eV": {"r²SCAN+rVV10": -0.87, "optB88-vdW": -1.03, "rev-vdW-DF2": -0.68}, "agreement": "The slab's 3 methods with dispersion agree on the sign, and span 0.35 eV, or 40% of r²SCAN+rVV10's value."}, "held_by": "bonding of its Hf to an inhibitor's O", "shortest_distances_Å": {"its Hf to an inhibitor's O": 2.53}, "height_of_its_Hf_above_the_undisturbed_layer's_highest_heavy_atom_Å": 2.6, "bader_charge_of_the_bound_molecule_e": 0.13}, "reactions": [{"sort": "scission of one of its C–H bonds", "equation": "Hf(NMe₂)₄ → C₈H₂₃HfN₄* + H*, by C–H scission", "outcome": "DFT converged a saddle, which in the learned potential leads from the whole precursor to the products. On the way in between the inhibitors, the potential found no hump that lay above both its own top of the reaction and a level 1.1 eV under the gas.", "values": [{"quantity": "energy of the saddle, from the layer and the gas apart", "eV": {"r²SCAN+rVV10": -0.33, "optB88-vdW": -0.46, "rev-vdW-DF2": -0.07}, "agreement": "The slab's 3 methods with dispersion agree on the sign, and span 0.39 eV, or 118% of r²SCAN+rVV10's value."}, {"quantity": "barrier, from the bound precursor to the saddle", "eV": {"r²SCAN+rVV10": 0.55, "optB88-vdW": 0.56, "rev-vdW-DF2": 0.62}, "agreement": "The slab's 3 methods with dispersion span 0.07 eV, or 13% of r²SCAN+rVV10's value."}, {"quantity": "that top less the same reaction's on the clean face, each from its own reactants apart, in its own cell and at its own best site, which needn't be the same one", "eV": {"r²SCAN+rVV10": 3.2, "optB88-vdW": 2.45, "rev-vdW-DF2": 2.7}, "agreement": "The slab's 3 methods with dispersion agree on the sign, and span 0.75 eV, or 23% of r²SCAN+rVV10's value."}, {"quantity": "reaction energy with all the products on the surface, from the layer and the gas apart", "eV": {"r²SCAN+rVV10": -0.96, "optB88-vdW": -1.12, "rev-vdW-DF2": -0.71}, "agreement": "The slab's 3 methods with dispersion agree on the sign, and span 0.41 eV, or 43% of r²SCAN+rVV10's value."}], "states": [{"state": "the reaction's top", "energy_eV": -0.33, "lengths_Å": {"C178–H183": 1.38, "H183–Pt86": 1.77, "C178–Pt100": 3.28}, "height_of_its_Hf_above_the_undisturbed_layer's_highest_heavy_atom_Å": 1.9, "bonded_neighbours_Å": {"Pt86": "H183 1.77, 9 Pt at 2.76 to 2.87", "Pt100": "9 Pt at 2.72 to 2.87", "C178": "H182 1.09, H184 1.09, H183 1.38, N177 1.35", "H183": "C178 1.38, Pt86 1.77"}, "bader_charges_e": {"Pt86": -0.04, "Pt100": -0.07, "C178": 0.51, "H183": -0.02}, "work_function_eV": 4.27, "dipole_e_Å": 1.44}, {"state": "the products on the surface", "energy_eV": -0.96, "lengths_Å": {"C178–H183": 2.78, "H183–Pt86": 2.69, "C178–Pt100": 3.31}, "height_of_its_Hf_above_the_undisturbed_layer's_highest_heavy_atom_Å": 2.1, "bonded_neighbours_Å": {"Pt86": "9 Pt at 2.70 to 2.83", "Pt100": "H183 1.76, 9 Pt at 2.74 to 2.83", "C178": "H182 1.08, H184 1.09, N177 1.27", "H183": "Pt82 1.71, Pt100 1.76"}, "bader_charges_e": {"Pt86": -0.07, "Pt100": -0.05, "C178": 0.74, "H183": -0.05}, "work_function_eV": 4.02, "dipole_e_Å": 1.67}]}, {"sort": "scission of its Hf–NMe₂ bond", "equation": "Hf(NMe₂)₄ → Hf(NMe₂)₃* + NMe₂*"}, {"sort": "an attack at the inhibitor's own O–H", "equation": "[C₅H₆O₂]H* + Hf(NMe₂)₄ → [C₅H₆O₂]Hf(NMe₂)₃* + HNMe₂", "outcome": "DFT converged a saddle, which in the learned potential leads from the whole precursor to the products. On the way in between the inhibitors, the potential found no hump that lay above both its own top of the reaction and a level 1.1 eV under the gas.", "values": [{"quantity": "energy of the saddle, from the layer and the gas apart", "eV": {"r²SCAN+rVV10": -0.79, "optB88-vdW": -0.93, "rev-vdW-DF2": -0.59}, "agreement": "The slab's 3 methods with dispersion agree on the sign, and span 0.34 eV, or 43% of r²SCAN+rVV10's value."}, {"quantity": "barrier, from the bound precursor to the saddle", "eV": {"r²SCAN+rVV10": 0.08, "optB88-vdW": 0.1, "rev-vdW-DF2": 0.1}, "agreement": "The slab's 3 methods with dispersion span 0.02 eV, about a value near zero."}, {"quantity": "reaction energy with all the products on the surface, from the layer and the gas apart", "eV": {"r²SCAN+rVV10": -2.37, "optB88-vdW": -2.41, "rev-vdW-DF2": -1.99}, "agreement": "The slab's 3 methods with dispersion agree on the sign, and span 0.42 eV, or 18% of r²SCAN+rVV10's value."}, {"quantity": "reaction energy with its last product in the gas, from the layer and the gas apart", "eV": {"r²SCAN+rVV10": -1.6, "optB88-vdW": -1.64, "rev-vdW-DF2": -1.34}, "agreement": "The slab's 3 methods with dispersion agree on the sign, and span 0.30 eV, or 19% of r²SCAN+rVV10's value."}], "states": [{"state": "the reaction's top", "energy_eV": -0.79, "lengths_Å": {"H114–N159": 1.88, "Hf157–O103": 3.54, "O103–H114": 1.01, "Hf157–N159": 2.11}, "height_of_its_Hf_above_the_undisturbed_layer's_highest_heavy_atom_Å": 2.6, "bonded_neighbours_Å": {"O103": "H114 1.01, C102 1.31", "H114": "O103 1.01", "Hf157": "N168 2.04, N186 2.05, N177 2.05, N159 2.11, O107 2.37", "N159": "C158 1.45, C160 1.45, Hf157 2.11"}, "bader_charges_e": {"O103": -1.22, "H114": 0.64, "Hf157": 2.45, "N159": -1.25}, "work_function_eV": 4.28, "dipole_e_Å": 1.43}, {"state": "the products on the surface", "energy_eV": -2.37, "lengths_Å": {"H114–N159": 1.02, "Hf157–O103": 2.19, "O103–H114": 2.61, "Hf157–N159": 2.47}, "height_of_its_Hf_above_the_undisturbed_layer's_highest_heavy_atom_Å": 1.9, "bonded_neighbours_Å": {"O103": "C102 1.27, Hf157 2.19", "H114": "N159 1.02", "Hf157": "N177 2.05, N186 2.07, N168 2.08, N159 2.47, O103 2.19, O107 2.24", "N159": "H114 1.02, C160 1.47, C158 1.47, Hf157 2.47"}, "bader_charges_e": {"O103": -1.27, "H114": 0.37, "Hf157": 2.55, "N159": -1.1}, "work_function_eV": 4.08, "dipole_e_Å": 1.62}, {"state": "the surface without what leaves", "energy_eV": -1.6, "lengths_Å": {"Hf157–O103": 2.16}, "height_of_its_Hf_above_the_undisturbed_layer's_highest_heavy_atom_Å": 1.3, "bonded_neighbours_Å": {"O103": "C102 1.27, Hf157 2.16", "Hf157": "N168 2.03, N177 2.04, N186 2.06, O103 2.16, O107 2.18"}, "bader_charges_e": {"O103": -1.27, "Hf157": 2.51}, "work_function_eV": 4.06, "dipole_e_Å": 1.63}], "positions_Å": {"the reaction's top": "C102 2.67 0.30 15.39; O103 3.78 -0.12 15.95; O107 2.21 -2.28 16.56; H114 3.79 -1.01 16.43; Hf157 2.65 -1.81 18.84; C158 5.04 -3.16 17.56; N159 4.55 -1.84 17.93; C160 5.63 -0.98 18.37; H161 5.64 -3.14 16.63; H162 5.68 -3.60 18.34; H163 4.21 -3.85 17.38; H164 6.15 -1.39 19.25; H165 5.25 0.01 18.64; H166 6.39 -0.85 17.58; C167 0.11 -0.13 19.26; N168 1.47 -0.15 18.76; C169 1.99 1.19 18.55; H170 -0.59 0.30 18.53; H171 -0.24 -1.15 19.47; H172 0.02 0.45 20.18; H173 3.03 1.15 18.24; H174 1.94 1.79 19.48; H175 1.43 1.74 17.78; C176 1.49 -4.71 18.46; N177 1.62 -3.53 19.29; C178 0.95 -3.72 20.56; H179 1.97 -4.55 17.50; H180 0.44 -4.95 18.26; H181 1.94 -5.59 18.94; H182 1.07 -2.84 21.20; H183 -0.12 -3.91 20.43; H184 1.36 -4.59 21.11; C185 4.28 -2.40 21.30; N186 3.34 -1.45 20.74; C187 2.93 -0.48 21.72; H188 4.59 -3.13 20.55; H189 5.18 -1.91 21.69; H190 3.83 -2.96 22.14; H191 2.24 0.24 21.29; H192 2.43 -0.95 22.59; H193 3.79 0.08 22.13"}}], "rates": {"celsius": [150, 250, 350], "gas_pressure_Pa": 10, "log10_collisions_with_a_site_per_second": [4.1, 4.1, 4.0], "the_whole_molecule": {"vibrations": "estimated", "entropy_of_adsorption_J_per_mol_K_at_250_C_and_1_bar": -249, "desorption": {"log10_prefactor_per_second_at_250_C": 20.9, "arrhenius_activation_energy_eV_at_250_C": {"r²SCAN+rVV10": 0.84, "optB88-vdW": 1.0}, "log10_rate_constant_per_second": {"r²SCAN+rVV10": [10.8, 12.7, "at once"], "rev-vdW-DF2": ["at once", "at once", "at once"], "optB88-vdW": [9.0, 11.3, 12.8]}}, "log10_share_of_sites_taken_if_it_did_not_react": {"r²SCAN+rVV10": [-6.6, -8.6, -10.0], "rev-vdW-DF2": [-8.9, -10.5, -11.5], "optB88-vdW": [-4.8, -7.2, -8.7], "spread": [4.1, 3.3, 2.8]}}, "reactions": [{"equation": "Hf(NMe₂)₄ → C₈H₂₃HfN₄* + H*, by C–H scission", "note": "By r²SCAN+rVV10 at 150 °C its H could return within a second, so its rate holds only if that H is carried off.", "vibrations": "estimated", "over_its_transition_state_from_the_bound_molecule": {"log10_prefactor_per_second_at_250_C": 11.5, "log10_rate_constant_per_second": {"r²SCAN+rVV10": [5.7, 6.8, 7.6], "rev-vdW-DF2": [4.9, 6.2, 7.0], "optB88-vdW": [5.5, 6.7, 7.4], "spread": [0.8, 0.6, 0.6]}}, "log10_rate_per_site_per_second_if_it_were_the_only_reaction": {"r²SCAN+rVV10": [-0.9, -1.8, -2.4], "rev-vdW-DF2": [-4.0, -4.3, -4.5], "optB88-vdW": [0.7, -0.5, -1.3], "spread": [4.7, 3.8, 3.2]}}, {"equation": "Hf(NMe₂)₄ → Hf(NMe₂)₃* + NMe₂*"}, {"equation": "[C₅H₆O₂]H* + Hf(NMe₂)₄ → [C₅H₆O₂]Hf(NMe₂)₃* + HNMe₂, where the inhibitor's group is in square brackets", "vibrations": "estimated", "over_its_transition_state_from_the_bound_molecule": {"log10_prefactor_per_second_at_250_C": 12.8, "arrhenius_activation_energy_eV_at_250_C": {"r²SCAN+rVV10": 0.12, "rev-vdW-DF2": 0.14, "optB88-vdW": 0.14}, "log10_rate_constant_per_second": {"r²SCAN+rVV10": [11.3, 11.6, 11.8], "rev-vdW-DF2": [11.1, 11.4, 11.6], "optB88-vdW": [11.1, 11.4, 11.6], "spread": [0.2, 0.2, 0.2]}}, "log10_reverse_rate_constant_per_second": {"r²SCAN+rVV10": [-3.1, 0.4, 2.8], "rev-vdW-DF2": [-1.1, 2.1, 4.2], "optB88-vdW": [-2.0, 1.3, 3.6], "spread": [2.0, 1.7, 1.4]}, "desorption_of_its_by_product": {"log10_prefactor_per_second_at_250_C": 18.6, "arrhenius_activation_energy_eV_at_250_C": {"r²SCAN+rVV10": 0.65, "optB88-vdW": 0.65}, "log10_rate_constant_per_second": {"r²SCAN+rVV10": [10.8, 12.3, "at once"], "rev-vdW-DF2": [12.3, "at once", "at once"], "optB88-vdW": [10.8, 12.3, "at once"], "spread": [1.5, null, null]}}, "log10_chance_that_a_colliding_molecule_reacts_before_it_leaves": {"r²SCAN+rVV10": [-0.1, -1.2, -2.3], "rev-vdW-DF2": [-2.0, -3.2, -3.9], "optB88-vdW": [0.0, -0.2, -1.2], "spread": [2.0, 3.0, 2.7]}, "log10_rate_per_site_per_second_if_it_were_the_only_reaction": {"r²SCAN+rVV10": [4.0, 2.9, 1.8], "rev-vdW-DF2": [2.2, 0.9, 0.1], "optB88-vdW": [4.1, 3.9, 2.9], "spread": [1.9, 3.0, 2.8]}}]}}, "on_the_layer_with_one_molecule_missing": {"the_layer_alone": {"room_above_the_roomiest_site_Å": 4.9, "work_function_eV": 4.36, "dipole_e_Å": 1.35}, "binding": {"value": {"quantity": "adsorption energy of the whole precursor, which is negative where it binds", "eV": {"r²SCAN+rVV10": -1.34, "optB88-vdW": -1.35, "rev-vdW-DF2": -1.04}, "agreement": "The slab's 3 methods with dispersion agree on the sign, and span 0.31 eV, or 23% of r²SCAN+rVV10's value."}, "held_by": "no bond or hydrogen bond, going by distances", "shortest_distances_Å": {"its H to the face's Pt": 2.07}, "height_of_its_Hf_above_the_undisturbed_layer's_highest_heavy_atom_Å": 1.7, "bader_charge_of_the_bound_molecule_e": 0.2}, "reactions": [{"sort": "scission of one of its C–H bonds", "equation": "Hf(NMe₂)₄ → C₈H₂₃HfN₄* + H*, by C–H scission", "outcome": "DFT converged a saddle, which in the learned potential leads from the whole precursor to the products. On the way in between the inhibitors, the potential found no hump that lay above both its own top of the reaction and a level 1.1 eV under the gas.", "values": [{"quantity": "energy of the saddle, from the layer and the gas apart", "eV": {"r²SCAN+rVV10": -0.91, "optB88-vdW": -0.92, "rev-vdW-DF2": -0.64}, "agreement": "The slab's 3 methods with dispersion agree on the sign, and span 0.28 eV, or 31% of r²SCAN+rVV10's value."}, {"quantity": "barrier, from the bound precursor to the saddle", "eV": {"r²SCAN+rVV10": 0.43, "optB88-vdW": 0.43, "rev-vdW-DF2": 0.4}, "agreement": "The slab's 3 methods with dispersion span 0.03 eV, or 7% of r²SCAN+rVV10's value."}, {"quantity": "that top less the same reaction's on the clean face, each from its own reactants apart, in its own cell and at its own best site, which needn't be the same one", "eV": {"r²SCAN+rVV10": 2.62, "optB88-vdW": 1.99, "rev-vdW-DF2": 2.13}, "agreement": "The slab's 3 methods with dispersion agree on the sign, and span 0.63 eV, or 24% of r²SCAN+rVV10's value."}, {"quantity": "reaction energy with all the products on the surface, from the layer and the gas apart", "eV": {"r²SCAN+rVV10": -1.64, "optB88-vdW": -1.49, "rev-vdW-DF2": -1.2}, "agreement": "The slab's 3 methods with dispersion agree on the sign, and span 0.44 eV, or 27% of r²SCAN+rVV10's value."}], "states": [{"state": "the reaction's top", "energy_eV": -0.91, "lengths_Å": {"C164–H169": 1.73, "H169–Pt81": 3.13, "C164–Pt84": 3.17}, "height_of_its_Hf_above_the_undisturbed_layer's_highest_heavy_atom_Å": 1.9, "bonded_neighbours_Å": {"Pt81": "9 Pt at 2.73 to 2.80", "Pt84": "H169 1.59, 9 Pt at 2.75 to 2.87", "C164": "H168 1.09, H170 1.09, N163 1.31", "H169": "Pt84 1.59"}, "bader_charges_e": {"Pt81": -0.1, "Pt84": -0.04, "C164": 0.61, "H169": -0.03}, "work_function_eV": 3.27, "dipole_e_Å": 2.36}, {"state": "the products on the surface", "energy_eV": -1.64, "lengths_Å": {"C164–H169": 4.75, "H169–Pt81": 4.87, "C164–Pt84": 3.57}, "height_of_its_Hf_above_the_undisturbed_layer's_highest_heavy_atom_Å": 1.1, "bonded_neighbours_Å": {"Pt81": "C164 2.14, 9 Pt at 2.74 to 2.95", "Pt84": "9 Pt at 2.73 to 2.79", "C164": "H168 1.09, H170 1.10, N163 1.39, Pt81 2.14", "H169": "Pt83 1.55"}, "bader_charges_e": {"Pt81": 0.04, "Pt84": -0.05, "C164": 0.42, "H169": -0.02}, "work_function_eV": 3.87, "dipole_e_Å": 1.81}], "positions_Å": {"the reaction's top": "Pt81 5.55 6.41 12.76; Pt84 6.95 4.00 12.90; Hf143 7.84 3.86 18.17; C144 6.04 2.58 20.11; N145 6.94 3.71 19.96; C146 7.02 4.51 21.17; H147 6.34 1.93 20.94; H148 5.00 2.90 20.30; H149 6.03 1.96 19.21; H150 7.72 5.33 21.03; H151 7.38 3.91 22.02; H152 6.05 4.92 21.44; C153 8.96 2.14 16.26; N154 8.61 2.09 17.68; C155 8.75 0.79 18.28; H156 9.98 1.80 16.07; H157 8.30 1.55 15.62; H158 8.90 3.18 15.88; H159 8.08 0.05 17.83; H160 8.53 0.85 19.35; H161 9.77 0.40 18.16; C162 5.14 3.52 16.51; N163 6.32 4.36 16.71; C164 6.53 5.25 15.78; H165 4.83 3.07 17.45; H166 5.41 2.72 15.79; H167 4.31 4.08 16.07; H168 7.43 5.87 15.82; H169 7.08 4.27 14.46; H170 5.72 5.61 15.13; C171 8.61 6.60 18.47; N172 9.24 5.30 18.28; C173 10.68 5.36 18.34; H174 7.52 6.51 18.49; H175 8.91 7.06 19.43; H176 8.87 7.30 17.66; H177 11.11 4.39 18.07; H178 11.08 6.11 17.65; H179 11.03 5.62 19.34"}}], "not_searched": ["No further reaction was searched, since in the learned potential the precursor reacts freely with the face itself."], "rates": {"celsius": [150, 250, 350], "gas_pressure_Pa": 10, "log10_collisions_with_a_site_per_second": [4.1, 4.1, 4.0], "the_whole_molecule": {"vibrations": "estimated", "entropy_of_adsorption_J_per_mol_K_at_250_C_and_1_bar": -215, "desorption": {"log10_prefactor_per_second_at_250_C": 19.1, "arrhenius_activation_energy_eV_at_250_C": {"r²SCAN+rVV10": 1.22, "rev-vdW-DF2": 0.92, "optB88-vdW": 1.23}, "log10_rate_constant_per_second": {"r²SCAN+rVV10": [4.5, 7.3, 9.2], "rev-vdW-DF2": [8.1, 10.2, 11.6], "optB88-vdW": [4.4, 7.2, 9.1], "spread": [3.7, 3.0, 2.5]}}, "log10_share_of_sites_taken_if_it_did_not_react": {"r²SCAN+rVV10": [-0.5, -3.2, -5.1], "rev-vdW-DF2": [-3.9, -6.1, -7.6], "optB88-vdW": [-0.4, -3.1, -5.1], "spread": [3.5, 3.0, 2.5]}}, "reactions": [{"equation": "Hf(NMe₂)₄ → C₈H₂₃HfN₄* + H*, by C–H scission", "note": "By r²SCAN+rVV10 at 150 °C its H could return within a second, so its rate holds only if that H is carried off.", "vibrations": "estimated", "over_its_transition_state_from_the_bound_molecule": {"log10_prefactor_per_second_at_250_C": 12.2, "arrhenius_activation_energy_eV_at_250_C": {"r²SCAN+rVV10": 0.3, "rev-vdW-DF2": 0.27, "optB88-vdW": 0.3}, "log10_rate_constant_per_second": {"r²SCAN+rVV10": [8.6, 9.3, 9.8], "rev-vdW-DF2": [8.9, 9.6, 10.0], "optB88-vdW": [8.6, 9.3, 9.8], "spread": [0.3, 0.3, 0.2]}}, "log10_reverse_rate_constant_per_second": {"r²SCAN+rVV10": [4.5, 6.3, 7.5], "rev-vdW-DF2": [6.5, 7.8, 8.8], "optB88-vdW": [6.4, 7.8, 8.7], "spread": [2.0, 1.5, 1.3]}, "log10_chance_that_a_colliding_molecule_reacts_before_it_leaves": {"r²SCAN+rVV10": [0.0, 0.0, -0.1], "rev-vdW-DF2": [-0.1, -0.7, -1.6], "optB88-vdW": [0.0, 0.0, -0.1], "spread": [0.1, 0.7, 1.5]}, "log10_rate_per_site_per_second": {"r²SCAN+rVV10": [4.1, 4.1, 3.9], "rev-vdW-DF2": [4.1, 3.4, 2.4], "optB88-vdW": [4.1, 4.1, 4.0], "spread": [0.0, 0.7, 1.6]}}]}}, "run_times": ["annealing of the layer with the learned potential PET-MAD and D3(BJ), 2 runs (142 to 156 atoms): 558 to 563 s each on 16 vCPUs (AMD EPYC).", "search for the precursor's poses on the layer with the learned potential PET-MAD and D3(BJ), 2 runs (179 to 193 atoms): 746 to 871 s each on 16 vCPUs (Intel Xeon).", "search for the precursor's reaction in the layer with the learned potential PET-MAD and D3(BJ), 4 runs (179 to 193 atoms): 2,632 to 3,793 s each on 16 vCPUs (AMD EPYC, Intel Xeon).", "r²SCAN+rVV10 relaxation of a molecule in the DFT code, with the learned potential PET-MAD choosing the steps (37 atoms): 141 s on 16 vCPUs (AMD EPYC).", "r²SCAN+rVV10 single point of a molecule in the DFT code, with a search for lower electronic states (37 atoms): 52 s on 16 vCPUs (AMD EPYC).", "r²SCAN+rVV10 relaxation, with the learned potential PET-MAD choosing the steps, 14 runs (142 to 193 atoms): 114 to 1,630 s each on 16 vCPUs (AMD EPYC, Intel Xeon).", "anneals by molecular dynamics, and relaxations with a learned potential, and not DFT, 9 runs (179 to 193 atoms): 58 to 208 s each on one shared H100.", "a run of the DFT code that needed more memory, 9 runs (183 to 193 atoms): 906 to 1,877 s each on 16 vCPUs (AMD EPYC, Intel Xeon).", "r²SCAN+rVV10 single point, with a search for lower electronic states, 8 runs (183 to 193 atoms): 1,111 to 4,906 s each on 32 vCPUs (AMD EPYC, Intel Xeon).", "r²SCAN+rVV10 single point, with a search for lower electronic states, 5 runs (142 to 179 atoms): 2,167 to 8,898 s each on 16 vCPUs (AMD EPYC, Intel Xeon).", "r²SCAN+rVV10 search for a saddle in the DFT code, with the learned potential PET-MAD choosing the steps, 5 runs (179 to 193 atoms): 1,049 to 2,335 s each on 16 vCPUs (AMD EPYC, Intel Xeon).", "r²SCAN+rVV10 held relaxation, with the learned potential PET-MAD choosing the steps (193 atoms): 660 s on 16 vCPUs (Intel Xeon).", "r²SCAN+rVV10 relaxation of a molecule in the DFT code, with the learned potential PET-MAD choosing the steps (10 atoms): 38 s on 8 vCPUs (AMD EPYC).", "r²SCAN+rVV10 single point of a molecule in the DFT code, with a search for lower electronic states (10 atoms): 46 s on 8 vCPUs (Intel Xeon).", "rev-vdW-DF2 single point, with a search for lower electronic states, 12 runs (142 to 193 atoms): 1,259 to 4,884 s each on 16 vCPUs (AMD EPYC, Intel Xeon).", "optB88-vdW single point, with a search for lower electronic states, 13 runs (142 to 193 atoms): 928 to 4,583 s each on 16 vCPUs (AMD EPYC, Intel Xeon).", "rev-vdW-DF2 single point of a molecule in the DFT code, with a search for lower electronic states (37 atoms): 38 s on 16 vCPUs (AMD EPYC).", "optB88-vdW single point of a molecule in the DFT code, with a search for lower electronic states (37 atoms): 36 s on 16 vCPUs (AMD EPYC).", "rev-vdW-DF2 single point, with a search for lower electronic states (193 atoms): 489 s on 32 vCPUs (AMD EPYC).", "rev-vdW-DF2 single point of a molecule in the DFT code, with a search for lower electronic states (10 atoms): 28 s on 8 vCPUs (Intel Xeon).", "optB88-vdW single point of a molecule in the DFT code, with a search for lower electronic states (10 atoms): 27 s on 8 vCPUs (Intel Xeon)."]}